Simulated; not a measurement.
{"formula": "Ba5Ga6", "space_group": "P6_3/mcm", "property": "relaxed structure and formation energy", "method": {"name": "r²SCAN", "program": "dft", "known_error": "On alloys and other crystals with few anions or none in our tests, it missed measured formation enthalpies by 0.05 eV per atom and volumes by 1.5% on average. Its competing phases and elements may have used any of our builds. Put on one zero, their energies agreed within 0.13 meV per atom in nine of ten, but about one magnetic run in fifty ended in another state."}, "notes": ["The hull is built from a list of measured and predicted phases of these elements, in the same method. Most of those were relaxed by a learned potential and then loosely by DFT, which in a few left the potential's cell as it was.", "The states at the Fermi level are averaged over about 0.1 eV.", "A label such as Ba1 counts that element's sites, in the structure's order.", "The formation energy is relative to bcc Ba and α-Ga."], "caution": "Some of these results are doubtful; see the notes after them.", "structure": {"cell": {"a": 7.801, "c": 14.425}, "sites": [["Ba", "4d", "1/3", "2/3", 0], ["Ba", "6g", 0.3499, 0, 0.25], ["Ga", "12k", 0.1986, 0, 0.5767]], "relaxed_in": "r²SCAN", "before_relaxation": {"source": "a calculated one from the Materials Project", "space_group": "Pm", "cell": {"a": 7.845, "b": 14.625, "c": 7.845, "beta": 120}, "sites": [["Ba", "1a", 0, 0, 0], ["Ba", "1a", 0.2919, 0, 0.6335], ["Ba", "1a", 0.6335, 0, 0.3417], ["Ba", "1b", 0.2836, 0.5, 0.9835], ["Ba", "1b", 0.6501, 0.5, 0.6418], ["Ba", "1b", 0.9917, 0.5, 0.3499], ["Ba", "2c", 0.3085, 0.2479, 0.3251], ["Ba", "2c", 0.9751, 0.2521, 0.6584], ["Ga", "2c", 0.4337, 0.3281, 0.7951], ["Ga", "2c", 0.4394, 0.1726, 0.9873], ["Ga", "2c", 0.6374, 0.3274, 0.1897], ["Ga", "2c", 0.6462, 0.1726, 0.7937], ["Ga", "2c", 0.8398, 0.1726, 0.1942], ["Ga", "2c", 0.8442, 0.3274, 0.9962]]}}, "values": {"formation_energy_eV_per_atom": -0.515, "energy_above_hull_meV_per_atom": 0, "cohesive_energy_eV_per_atom": 2.99, "band_gap_eV": 0.0, "states_at_fermi_level_per_eV_per_atom": 0.08, "unenhanced_sommerfeld_coefficient_mJ_per_K2_per_mol_of_atoms": 0.18, "density_g_per_cm3": 4.83, "volume_Å3_per_atom": 34.56, "magnetic_order": "ferromagnetic", "kind_of_order_is_decided_in_this_method": false, "net_moment_μB_per_formula_unit": 1.98, "dimensions_of_bonding": 3, "is_polar": false, "nearest_neighbours_Å": {"Ga–Ga": 2.68, "Ba–Ga": 3.44}, "neighbours": {"Ba1": "6 Ga at 3.44 Å and 9 Ba (6 at 4.41 and 3 at 4.50 Å)", "Ba2": "4 Ga at 3.44 Å and 8 Ba (4 at 4.40 and 4 at 4.41 Å) [2 more Ga at 4.32 Å]", "Ga": "4 Ga (2 at 2.68 and 2 at 2.70 Å) and 4 Ba at 3.44 Å"}, "lowest_mixture_of_other_formulas": [{"formula": "Ba8Ga7", "space_group": "P2_13", "share_of_atoms": 0.606, "formation_energy_eV_per_atom": -0.468, "structure_is_from": "the Materials Project"}, {"formula": "BaGa2", "space_group": "P6/mmm", "share_of_atoms": 0.394, "formation_energy_eV_per_atom": -0.577, "structure_is_from": "the Materials Project"}], "energy_above_that_mixture_meV_per_atom": -4}, "notes_on_the_results": {"notes": ["DFT reaches this structure both by itself and after a learned potential has taken the relaxation's first steps. No distortion of lower symmetry was looked for, except any that an order of spins or orbitals brings, so the crystal may be unstable against one.", "The crystal's relaxation began in space group Pm with 22 atoms in the primitive cell, and ended within 0.03 Å of the higher symmetry of space group P6_3/mcm.", "No other structure of this formula was found to lie lower.", "The magnetic order is undecided, since a rougher run with opposed spins, which are slight within the atomic spheres, ended near or below parallel spins and wasn't followed up. DFT often gives a metal weak moments that the real one lacks, so this one's may not be real.", "It has no gap, as the valence and conduction bands overlap, by at least 0.42 eV."]}, "run_times": {"relaxation_and_ground_state": ["The learned potential PET-MAD, first guess at the structure, which DFT may not use (22 atoms): 10 s on 4 vCPUs (Intel Xeon).", "r²SCAN single point, 12 runs: from 57 s (22 atoms, 18 k-points, spin-polarised) to 4.6 min (22 atoms, 48 k-points, spin-polarised, light settings) on 4 vCPUs, summing to 25 min.", "r²SCAN relaxation, 3 runs (22 atoms): from 5 s (24 k-points, spin-polarised, 4 steps) to 9 s (60 k-points, spin-polarised, 6 steps) on one H100 GPU, summing to 19 s.", "r²SCAN relaxation (22 atoms, 120 k-points, spin-polarised, 2 steps): 70 s on 16 vCPUs (AMD EPYC).", "r²SCAN relaxation (22 atoms, 60 k-points, 6 steps): 3.2 min on 4 vCPUs (Intel Xeon).", "r²SCAN single point with band energies (22 atoms, 120 k-points, bands at 123 k-points, spin-polarised): 3.1 min on 16 vCPUs (Intel Xeon).", "r²SCAN single point with band energies, 2 runs (22 atoms, 120 k-points, spin-polarised): 7 s (bands at 30 k-points) and 8 s (bands at 35 k-points) on one H100 GPU.", "Together these used 3.0 vCPU-hours and 34 s of an H100."]}}